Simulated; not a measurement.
{"series": "Ions by the loss of NiPr2 from Te(NiPr2)X, in the gas", "what_changes": "the ligand X", "about": "These values are gathered from the members' own records, and the series may have further members that aren't given here. A pair of members is compared in the methods that have both. The methods disagree on it if two put it in opposite orders, each by more than any stated margin, and it's otherwise too close to tell if one is within that margin. Signs are counted likewise. A percentage is null where the mean size is within the margin. Agreement between methods doesn't show that they're right.", "quantities": [{"quantity": "the threshold at 0 K of dissociative attachment, with the electron on what is lost, in eV", "methods_and_checks": ["A threshold is the least energy that an electron has to bring for the parts at rest, with no barrier or resonance calculated, and a negative one means that the step gives out energy. Single points in PySCF, in a triple-zeta basis with diffuse functions (quadruple zeta for CCSD(T)), on ωB97X-D3(BJ) structures, with a shared spin–orbit shift and, unless the value is vertical, zero-point energy. A member may never have been made. Each ion has the lowest form that any start reached. Other isomers weren't searched for, and may lie lower. Thresholds of attachment aren't checked against measurements."], "members": [{"member": "e⁻ + TeH(NiPr2) → TeH + NiPr2⁻ (X = H)", "ωB97M-V": 0.84, "PBE0-D3(BJ)": 0.93, "r²SCAN-D4": 0.72, "B2GP-PLYP-D3(BJ)": 0.9, "CCSD(T)": 0.81}, {"member": "e⁻ + TeMe(NiPr2) → TeMe + NiPr2⁻ (X = Me)", "ωB97M-V": 0.92, "PBE0-D3(BJ)": 1.0, "r²SCAN-D4": 0.79, "B2GP-PLYP-D3(BJ)": 0.98, "CCSD(T)": 0.9}, {"member": "e⁻ + TeCl(NiPr2) → TeCl + NiPr2⁻ (X = Cl)", "ωB97M-V": 1.22, "PBE0-D3(BJ)": 1.32, "r²SCAN-D4": 1.15, "B2GP-PLYP-D3(BJ)": 1.32, "CCSD(T)": 1.23}], "agreement": {"margin": 0.05, "all methods": {"on_each_member's_sign": {"agree": 3, "disagree": 0}, "on_each_pair's_order": {"agree": 3, "disagree": 0}}, "PBE0-D3(BJ) against ωB97M-V": {"on_each_member's_sign": {"agree": 3, "disagree": 0}, "on_each_pair's_order": {"agree": 3, "disagree": 0}, "mean_difference": 0.09, "mean_absolute_difference_as_percent_of_the_mean_size": 9.1, "mean_absolute_difference_in_changes_between_members_as_percent_of_their_mean_size": 5.3}, "r²SCAN-D4 against ωB97M-V": {"on_each_member's_sign": {"agree": 3, "disagree": 0}, "on_each_pair's_order": {"agree": 3, "disagree": 0}, "mean_difference": -0.107, "mean_absolute_difference_as_percent_of_the_mean_size": 10.7, "mean_absolute_difference_in_changes_between_members_as_percent_of_their_mean_size": 15.8}, "B2GP-PLYP-D3(BJ) against ωB97M-V": {"on_each_member's_sign": {"agree": 3, "disagree": 0}, "on_each_pair's_order": {"agree": 3, "disagree": 0}, "mean_difference": 0.0733, "mean_absolute_difference_as_percent_of_the_mean_size": 7.4, "mean_absolute_difference_in_changes_between_members_as_percent_of_their_mean_size": 10.5}, "CCSD(T) against ωB97M-V": {"on_each_member's_sign": {"agree": 3, "disagree": 0}, "on_each_pair's_order": {"agree": 3, "disagree": 0}, "mean_difference": -0.0133, "mean_absolute_difference_as_percent_of_the_mean_size": 2.0, "mean_absolute_difference_in_changes_between_members_as_percent_of_their_mean_size": 10.5}}}, {"quantity": "the threshold at 0 K of dissociative ionisation, in eV", "methods_and_checks": ["A threshold is the least energy that an electron has to bring for the parts at rest, with no barrier or resonance calculated, and a negative one means that the step gives out energy. Single points in PySCF, in a triple-zeta basis with diffuse functions (quadruple zeta for CCSD(T)), on ωB97X-D3(BJ) structures, with a shared spin–orbit shift and, unless the value is vertical, zero-point energy. A member may never have been made. Each ion has the lowest form that any start reached. Other isomers weren't searched for, and may lie lower. The check that follows covers only the members that are marked as within it. On 16 measured thresholds of dissociative ionisation (of halomethanes, three hydrides and three carbonyls), ωB97M-V is off by a mean of 0.25 eV (2.1%), which passes the limit of 3% that was set beforehand, as do its trends."], "members": [{"member": "e⁻ + TeH(NiPr2) → TeH⁺ + NiPr2 + 2 e⁻ (X = H)", "ωB97M-V": 10.64, "PBE0-D3(BJ)": 10.62, "r²SCAN-D4": 10.43, "B2GP-PLYP-D3(BJ)": 10.62, "CCSD(T)": 10.63}, {"member": "e⁻ + TeMe(NiPr2) → TeMe⁺ + NiPr2 + 2 e⁻ (X = Me)", "ωB97M-V": 10.03, "PBE0-D3(BJ)": 9.96, "r²SCAN-D4": 9.75, "B2GP-PLYP-D3(BJ)": 10.02, "CCSD(T)": 10.06}, {"member": "e⁻ + TeCl(NiPr2) → TeCl⁺ + NiPr2 + 2 e⁻ (X = Cl)", "ωB97M-V": 10.84, "PBE0-D3(BJ)": 10.78, "r²SCAN-D4": 10.59, "B2GP-PLYP-D3(BJ)": 10.87, "CCSD(T)": 10.9}], "agreement": {"margin": 0.05, "all methods": {"on_each_member's_sign": {"agree": 3, "disagree": 0}, "on_each_pair's_order": {"agree": 3, "disagree": 0}}, "PBE0-D3(BJ) against ωB97M-V": {"on_each_member's_sign": {"agree": 3, "disagree": 0}, "on_each_pair's_order": {"agree": 3, "disagree": 0}, "mean_difference": -0.05, "mean_absolute_difference_as_percent_of_the_mean_size": 0.5, "mean_absolute_difference_in_changes_between_members_as_percent_of_their_mean_size": 6.2}, "r²SCAN-D4 against ωB97M-V": {"on_each_member's_sign": {"agree": 3, "disagree": 0}, "on_each_pair's_order": {"agree": 3, "disagree": 0}, "mean_difference": -0.247, "mean_absolute_difference_as_percent_of_the_mean_size": 2.3, "mean_absolute_difference_in_changes_between_members_as_percent_of_their_mean_size": 8.6}, "B2GP-PLYP-D3(BJ) against ωB97M-V": {"on_each_member's_sign": {"agree": 3, "disagree": 0}, "on_each_pair's_order": {"agree": 3, "disagree": 0}, "mean_difference": 0.0, "mean_absolute_difference_as_percent_of_the_mean_size": 0.2, "mean_absolute_difference_in_changes_between_members_as_percent_of_their_mean_size": 6.2}, "CCSD(T) against ωB97M-V": {"on_each_member's_sign": {"agree": 3, "disagree": 0}, "on_each_pair's_order": {"agree": 3, "disagree": 0}, "mean_difference": 0.0267, "mean_absolute_difference_as_percent_of_the_mean_size": 0.3, "mean_absolute_difference_in_changes_between_members_as_percent_of_their_mean_size": 8.6}}}, {"quantity": "the threshold at 0 K of dissociative attachment, with the electron on what remains, in eV", "methods_and_checks": ["A threshold is the least energy that an electron has to bring for the parts at rest, with no barrier or resonance calculated, and a negative one means that the step gives out energy. Single points in PySCF, in a triple-zeta basis with diffuse functions (quadruple zeta for CCSD(T)), on ωB97X-D3(BJ) structures, with a shared spin–orbit shift and, unless the value is vertical, zero-point energy. A member may never have been made. Each ion has the lowest form that any start reached. Other isomers weren't searched for, and may lie lower. Thresholds of attachment aren't checked against measurements."], "members": [{"member": "e⁻ + TeH(NiPr2) → TeH⁻ + NiPr2 (X = H)", "ωB97M-V": -0.39, "PBE0-D3(BJ)": -0.42, "r²SCAN-D4": -0.62, "B2GP-PLYP-D3(BJ)": -0.3, "CCSD(T)": -0.37}, {"member": "e⁻ + TeMe(NiPr2) → TeMe⁻ + NiPr2 (X = Me)", "ωB97M-V": 0.04, "PBE0-D3(BJ)": 0.03, "r²SCAN-D4": -0.16, "B2GP-PLYP-D3(BJ)": 0.12, "CCSD(T)": 0.06}, {"member": "e⁻ + TeCl(NiPr2) → TeCl⁻ + NiPr2 (X = Cl)", "ωB97M-V": -0.35, "PBE0-D3(BJ)": -0.31, "r²SCAN-D4": -0.43, "B2GP-PLYP-D3(BJ)": -0.21, "CCSD(T)": -0.28}], "agreement": {"margin": 0.05, "all methods": {"on_each_member's_sign": {"agree": 2, "disagree": 1}, "on_each_pair's_order": {"agree": 2, "disagree": 0, "too_close_to_tell": 1}}, "PBE0-D3(BJ) against ωB97M-V": {"on_each_member's_sign": {"agree": 2, "disagree": 0, "too_close_to_tell": 1}, "on_each_pair's_order": {"agree": 2, "disagree": 0, "too_close_to_tell": 1}, "mean_difference": 0.0, "mean_absolute_difference_as_percent_of_the_mean_size": 10.3, "mean_absolute_difference_in_changes_between_members_as_percent_of_their_mean_size": 16.3}, "r²SCAN-D4 against ωB97M-V": {"on_each_member's_sign": {"agree": 2, "disagree": 0, "too_close_to_tell": 1}, "on_each_pair's_order": {"agree": 2, "disagree": 0, "too_close_to_tell": 1}, "mean_difference": -0.17, "mean_absolute_difference_as_percent_of_the_mean_size": 65.4, "mean_absolute_difference_in_changes_between_members_as_percent_of_their_mean_size": 34.9}, "B2GP-PLYP-D3(BJ) against ωB97M-V": {"on_each_member's_sign": {"agree": 2, "disagree": 0, "too_close_to_tell": 1}, "on_each_pair's_order": {"agree": 2, "disagree": 0, "too_close_to_tell": 1}, "mean_difference": 0.103, "mean_absolute_difference_as_percent_of_the_mean_size": 39.7, "mean_absolute_difference_in_changes_between_members_as_percent_of_their_mean_size": 14.0}, "CCSD(T) against ωB97M-V": {"on_each_member's_sign": {"agree": 2, "disagree": 0, "too_close_to_tell": 1}, "on_each_pair's_order": {"agree": 2, "disagree": 0, "too_close_to_tell": 1}, "mean_difference": 0.0367, "mean_absolute_difference_as_percent_of_the_mean_size": 14.1, "mean_absolute_difference_in_changes_between_members_as_percent_of_their_mean_size": 11.6}}}]}